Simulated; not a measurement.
{"formula": "K2BiScSe4", "space_group": "P2/m", "property": "effective masses", "method": {"name": "r²SCAN+rVV10 without spin–orbit coupling or phonons, as the bare bands' conductivity masses, averaged over each edge's carriers at 300 K", "program": "The DFT code and BoltzTraP2 26.3.1", "known_error": "Without spin–orbit coupling, masses in compounds of Tl, Pb, Bi, Po or At can be far off, and in our tests on two lead chalcogenides were about four times the measured ones or more."}, "notes": ["A carrier's mass is the harmonic mean over directions.", "The distance to the next band is the least at one k-point, among the states within 0.1 eV of the edge.", "Spin–orbit coupling on its heavy atoms can change the masses markedly.", "Coordinates of k are in the reciprocal axes of the conventional cell.", "The remaining notes are on the crystal's structure and ground state.", "Without spin–orbit coupling, the gap in r²SCAN+rVV10 of a compound of Pb, Bi or Po can be far wider than the real one, as it is in PbTe and Bi₂Te₃.", "With spin–orbit coupling a gap in r²SCAN+rVV10 is usually too narrow, so it needn't be nearer the real one than the gap without."], "caution": "Some of these results are doubtful; see the notes after them.", "structure": {"cell": {"a": 7.206, "b": 4.11, "c": 7.891, "beta": 107.21}, "sites": [["K", "1a", 0, 0, 0], ["K", "1e", 0.5, 0.5, 0], ["Bi", "1f", 0, 0.5, 0.5], ["Sc", "1g", 0.5, 0, 0.5], ["Se", "2m", 0.2546, 0, 0.709], ["Se", "2n", 0.2823, 0.5, 0.2997]], "relaxed_in": "r²SCAN+rVV10", "starting_structure": "a calculated one from the Alexandria database"}, "values": {"electron_mass_mₑ": 0.96, "electron_masses_by_direction_mₑ": {"along b": 0.42, "at 2° from [101]": 1.5, "at 7° from [10−1]": 18}, "electron_density_of_states_mass_mₑ": 1.8, "effective_density_of_conduction_states_at_300_K_per_cm3": 6e+19, "conduction_bottom_at": "Γ", "distance_to_the_next_conduction_band_eV": 0.09, "hole_mass_mₑ": 0.91, "hole_masses_by_direction_mₑ": {"at 2° from a": 0.41, "along b": 1.5, "at 2° from the normal to the ab plane": 4.9}, "hole_density_of_states_mass_mₑ": 1.3, "effective_density_of_valence_states_at_300_K_per_cm3": 3.6e+19, "valence_top_at": "zone-boundary point k = (0.5, 0, 0)", "distance_to_the_next_valence_band_eV": 0.37}, "ground_state": {"method": "r²SCAN+rVV10", "program": "dft", "energy_above_hull_meV_per_atom": 11, "magnetic_order": "none"}, "notes_on_the_results": {"notes": ["HSE06 puts the conduction bottom at zone-boundary point k = (0, 0, 0.5), so the electrons' masses may differ from these.", "With spin–orbit coupling the conduction bottom is at the zone-boundary point k = (0, 0, 0.5), so the electrons' masses may differ from these."]}, "run_times": {"this_property": ["r²SCAN+rVV10 single point with band energies, 5 runs (8 atoms, 48 k-points): from 6 s (bands at 74 k-points) to 18 s (bands at 320 k-points) on 16 vCPUs (Intel Xeon), summing to 64 s.", "BoltzTraP2, band interpolation and Boltzmann transport (8 atoms, 4 bands, 575 irreducible k-points): 7 s on 4 vCPUs (Intel Xeon).", "Together these used 18 vCPU-minutes."]}}